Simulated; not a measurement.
{"series": "Guests put into the same voids of amorphous W₅₀Si₂₀N₃₀, in which only the guest changes", "guest": "Ge", "host": "amorphous W₅₀Si₂₀N₃₀", "what": "One extra Ge atom, put in turn into each cell's roomiest void and the roomiest that lies 4.5 Å or more from that, and the lowest way that was found out of the place in which it comes to rest. That can be the site of a host atom, which it has pushed away. These are single hops, often uphill or with neighbours moving too, and not a path across the film.", "method": "Plane-wave PAW DFT in our DFT code, in neutral cells at the host's own lattice, with a Gaussian smearing of 0.1 eV and no vibrational terms. r²SCAN relaxed the atoms to about 0.025 eV/Å, and ran climbing-image elastic bands to 0.06, at the one k-point (¼, ¼, ¼) and without the program's default test that a top has only one unstable direction. Its energies are single points with a search for lower electronic states, on a shifted 2×2×2 mesh, with a smooth cutoff centred on 510 eV, and are extrapolated to no smearing. PBEsol and RPBE have the same structures, scaled to the host's volume in that functional, with no relaxation or search of their own, so a very low barrier can come out negative. They start from r²SCAN's state, or for a foreign guest from V to Ni afresh, with a moment on it.", "search": "The learned potential PET-MAD-S 1.6 let the guest fall, up to six times, to any lower state that it found within 2 Å or behind a barrier under 0.3 eV. It then pulled it in up to 16 directions until it rested in a well 2 Å or more away, and relaxed up to six of those paths. r²SCAN ran up to four of the lowest. From r²SCAN's start, another learned potential then made bands to up to 32 points around the guest, and r²SCAN ran up to three of the lowest. Where r²SCAN met a lower start, both searches proposed again from there, for up to six rounds in all. r²SCAN's lowest band from the last start that moves the guest 1.8 Å or more is given, with any that ends in a well preferred. In 2 of the voids a like guest's result pointed to a much lower path or site, so its path, or its whole structure with this guest in its place, was tried too, with more rounds from any lower start. ", "definitions": "The solution energy is the cell's with the guest, less the host's and that of an atom of the guest's element. Where the host relaxed to a lower state once the guest was taken out, that state is the reference (host_settled_by_eV). The barrier is the path's top over its start, and the top over the element is the sum of those two. Any settling of the glass along the path counts in its top and end. An element's reference is its crystal, relaxed in each functional: diamond-type Ge. A rate is (kT/h) exp(−barrier/kT), with that prefactor assumed, for a guest that is already at the start. It ignores the hop back, and so is no rate of diffusion. Neighbours lie within 0.45 Å of the sum of the two covalent radii. Charges and volumes are Bader's, and are null where the program warned of unstable basins at or beside the guest, and for Be, whose charges proved erratic. Moments are Hirshfeld's, and in a host that is otherwise no magnet a small one on the cell alone may be an artefact. atoms_near lists those within 3.6 Å of the guest, by their x, y and z from it in Å. band is at the one k-point, and gives each image's distance of the guest from its start in Å, and its energy in eV. Of the other bands, an unfinished one was usually stopped as too high, so its top is no saddle, and one to no well ends under 0.05 eV below its top. band's_warnings are the program's own codes. estimated_change_at_a_relaxed_volume_eV comes from the pressures and the bulk modulus, and isn't included in any value.", "lab_check": "This missed its check. It rests on three loose measurements of Cu's activation energy, with a mark of 25% on average. The last probably includes the energy of solution, and our mean top over the element is 58% under it. We found no value that we could use for amorphous Ta–N, Ta–Si–N, Ti–Si–N, W–N or a carbide. In 32 scored cases in metallic glasses the same barrier was on average 53% off, and too low in all. So these single hops' barriers and rates shouldn't be taken for those of long-range diffusion. No solution energy was checked.", "known_errors": "Sites differ, so in nitrides and carbides a case's mean solution energy has a standard error of about 0.24 eV (34% of its typical size), and its mean barrier one of 0.23 eV (18%). In other hosts those are 0.16 eV (26%) and 0.18 eV (16%). A missed path leaves a barrier too high, and a missed site leaves a solution energy too high and usually its barrier too low. A settling of the glass that no run exposed counts as binding, and leaves a solution energy too low. The later rounds of the search lowered the first round's top by over 0.1 eV in 161 of 791 voids. In 5% of hops the motion across the top is chiefly the host's, so the barrier of the guest's own step may differ. In 15 cases, a search twice as hard from another seed moved 90 solution energies by a mean of 0.24 eV (31% of their mean size): 22 down and 14 up by over 0.1 eV, and at worst by 2.0. It moved 88 barriers by a mean of 0.29 eV (22% of their mean size): 22 down and 24 up by over 0.1 eV, and at worst by 2.5. It moved those 15 cases' mean barriers by a mean of 0.16 eV (12% of their mean size). Going from the one k-point to the mesh moved 1309 barriers of voids and vacancies by a mean of 0.05 eV (5% of their mean size), and a 3×3×3 mesh then moved 16 voids' barriers by a mean of 0.02 eV (1% of their mean size). VASP's r²SCAN, on the same structures, differed from 23 barriers by a mean of 0.005 eV (0.5% of their mean size). The test of a top's order left 13 voids' barriers unchanged, 12 of them in metallic glasses. Three more, in trial cells of nitrides, gave no comparison, as the repeat found a lower start. No larger cell was tried.", "note": "These cells have only 0.4 to 0.9 N beside each Si, against 2.2 to 3.2 in our W–Si–N glasses with more N. So fast a quench may leave too few Si–N bonds, and the effect on these values is untested.", "the_host": {"cells": "3 periodic cells with no surface, chosen from four or five for a low energy and no strong Bragg peak, though so small a cell can be partly ordered or demixed. Learned potentials quenched them from the melt (NEP89, under 1 GPa, at about 8 and 30 K/ps; PET-MAD-S 1.6 at about 200 K/ps), with springs to keep hot anions from pairing. The learned PET-MAD-S 1.6 annealed each briefly and kept whichever of 340 or more local disturbances, swaps of unlike atoms among them, lowered it, and r²SCAN relaxed it to about zero stress. Such a glass can still settle further, and a deposited film can be more porous, less pure or crystalline.", "atoms_in_a_cell": {"N": 33, "Si": 22, "W": 55}, "in_r²SCAN_without_spin": {"density_g_cm3": 13.04, "one_cell's_rough_bulk_modulus_GPa": 250, "states_at_the_Fermi_level_per_eV_and_atom": 0.35, "mean_Bader_charges_e": {"N": -1.6, "Si": 0.22, "W": 0.87}}}, "over_the_voids": {"solution_energy_eV": {"count": 6, "mean": {"r²SCAN": 0.65, "PBEsol": 0.18, "RPBE": 0.57}, "r²SCAN's_range": [-0.2, 1.46], "r²SCAN's_standard_error": 0.24, "methods'_agreement_beyond_0.05_eV": {"on_each_member's_sign": {"agree": 4, "disagree": 2}, "on_each_pair's_order": {"agree": 14, "disagree": 0, "too_close_to_tell": 1}}}, "barrier_eV": {"count": 6, "mean": {"r²SCAN": 2.03, "PBEsol": 1.92, "RPBE": 1.98}, "r²SCAN's_range": [0.93, 3.39], "r²SCAN's_standard_error": 0.41, "methods'_agreement_beyond_0.05_eV": {"on_each_member's_sign": {"agree": 6, "disagree": 0}, "on_each_pair's_order": {"agree": 15, "disagree": 0}}}, "top_over_the_element_eV": {"count": 6, "mean": {"r²SCAN": 2.67, "PBEsol": 2.1, "RPBE": 2.55}, "r²SCAN's_range": [1.84, 4.45], "r²SCAN's_standard_error": 0.39, "methods'_agreement_beyond_0.05_eV": {"on_each_member's_sign": {"agree": 6, "disagree": 0}, "on_each_pair's_order": {"agree": 12, "disagree": 2, "too_close_to_tell": 1}}}}, "voids": [{"cell": 1, "solution_energy_eV": {"r²SCAN": 0.82, "PBEsol": 0.39, "RPBE": 0.71}, "barrier_eV": {"r²SCAN": 1.02, "PBEsol": 1.15, "RPBE": 1.13}, "top_over_the_element_eV": {"r²SCAN": 1.84, "PBEsol": 1.54, "RPBE": 1.84}, "end_over_start_eV": {"r²SCAN": 0.86, "PBEsol": 1.0, "RPBE": 0.94}, "log10_of_the_hop's_rate_per_s": {"100 °C": {"r²SCAN": -0.9, "PBEsol": -2.6, "RPBE": -2.3, "spread": 1.7}, "400 °C": {"r²SCAN": 5.5, "PBEsol": 4.5, "RPBE": 4.7, "spread": 1.0}}, "in_r²SCAN": {"start's_distance_from_the_void_Å": 0.8, "at_the_start": {"neighbours": {"Si": {"count": 1, "shortest_Å": 2.6, "mean_Å": 2.6}, "W": {"count": 6, "shortest_Å": 2.47, "mean_Å": 2.61}}, "charge_e": -0.44, "volume_Å³": 15.2, "moment_μB": 0.0, "atoms_near": "W -2.02 0.76 -1.20; W 2.24 -0.76 -1.04; Si 0.57 2.03 -1.52; N 2.42 -0.13 1.00; W -0.29 -1.34 -2.25; W 1.15 -1.60 1.76; W -1.88 -1.64 0.86; W 1.96 1.77 0.49; N -0.79 -2.55 -0.69; N 0.00 -0.36 2.84; Si -2.62 0.95 1.25; Si -0.21 2.58 1.75"}, "host_atoms_displaced_over_1_Å_at_the_start": {"N": 1}, "rise_in_the_cell's_pressure_on_insertion_GPa": 2.75, "estimated_change_at_a_relaxed_volume_eV": {"solution_energy": -0.12, "barrier": 0.05}, "at_the_top": {"neighbours": {"N": {"count": 1, "shortest_Å": 2.19, "mean_Å": 2.19}, "Si": {"count": 3, "shortest_Å": 2.33, "mean_Å": 2.45}, "W": {"count": 6, "shortest_Å": 2.4, "mean_Å": 2.82}}, "charge_e": -0.1, "volume_Å³": 13.4, "moment_μB": 0.0}, "moving_most_across_the_top": "the guest", "at_the_end": {"neighbours": {"Si": {"count": 3, "shortest_Å": 2.34, "mean_Å": 2.46}, "W": {"count": 5, "shortest_Å": 2.39, "mean_Å": 2.58}}, "charge_e": -0.56, "volume_Å³": 14.6, "moment_μB": 0.0}, "jump_Å": 2.01, "neighbours_left_behind": 4, "other_atoms_that_moved_over_1_Å": ["N 1.1"], "band": [[0.0, 0.0], [0.1, 0.1], [0.2, 0.72], [0.3, 0.66], [0.4, 0.77], [0.7, 0.73], [1.2, 0.94], [1.6, 0.98], [2.0, 0.83]], "other_bands'_tops_eV": ["2.12", "2.16 (to no well)", "2.30 (unfinished)", "2.46 (unfinished)", "2.46 (unfinished)", "2.79 (unfinished)"], "moved_with_spin": false, "rise_in_the_cell's_pressure_from_start_to_top_GPa": -0.57}}, {"cell": 1, "doubts": ["Some of these results are doubtful; see the notes after them."], "solution_energy_eV": {"r²SCAN": 1.46, "PBEsol": 1.17, "RPBE": 1.59}, "barrier_eV": {"r²SCAN": 0.93, "PBEsol": 0.74, "RPBE": 0.67}, "top_over_the_element_eV": {"r²SCAN": 2.39, "PBEsol": 1.91, "RPBE": 2.27}, "end_over_start_eV": {"r²SCAN": 0.25, "PBEsol": -0.02, "RPBE": -0.01}, "log10_of_the_hop's_rate_per_s": {"100 °C": {"r²SCAN": 0.3, "PBEsol": 2.9, "RPBE": 3.8, "spread": 3.5}, "400 °C": {"r²SCAN": 6.2, "PBEsol": 7.6, "RPBE": 8.1, "spread": 1.9}}, "host_settled_by_eV": {"r²SCAN": 1.08}, "in_r²SCAN": {"start's_distance_from_the_void_Å": 0.2, "at_the_start": {"neighbours": {"N": {"count": 3, "shortest_Å": 1.97, "mean_Å": 2.11}, "Si": {"count": 2, "shortest_Å": 2.58, "mean_Å": 2.63}, "W": {"count": 4, "shortest_Å": 2.57, "mean_Å": 2.7}}, "charge_e": 0.76, "volume_Å³": 12.1, "moment_μB": 0.0, "atoms_near": "N 0.68 -1.83 0.27; N 1.96 0.60 0.28; N -0.26 2.13 -0.78; W -1.24 -1.71 1.46; W -0.79 0.81 -2.31; Si -1.99 -1.21 -1.13; Si -0.17 0.64 2.60; W 0.94 2.34 0.99; W 2.61 -1.25 -0.48; Si -1.75 2.58 0.14; N -2.75 -0.31 1.50; Si 1.62 -0.26 -2.74; W -0.20 -3.46 -0.47"}, "host_atoms_displaced_over_1_Å_at_the_start": {"N": 1, "W": 1}, "rise_in_the_cell's_pressure_on_insertion_GPa": 1.62, "estimated_change_at_a_relaxed_volume_eV": {"solution_energy": -0.04, "barrier": -0.04}, "at_the_top": {"neighbours": {"N": {"count": 2, "shortest_Å": 1.94, "mean_Å": 2.15}, "Si": {"count": 1, "shortest_Å": 2.37, "mean_Å": 2.37}, "W": {"count": 6, "shortest_Å": 2.47, "mean_Å": 2.8}}, "charge_e": 0.27, "volume_Å³": 14.2, "moment_μB": 0.0, "atoms_near": "N 1.37 0.46 -1.29; N 0.21 -1.91 -1.37; Si -0.67 1.83 1.35; W -1.72 -1.77 -0.20; W 1.00 -1.13 2.00; W 0.55 2.39 -0.80; W 2.74 0.51 0.21; N -0.81 1.95 -2.29; N -3.14 -0.26 -0.07; W 2.08 -1.37 -1.98; N -2.23 1.21 1.95; W 1.00 -3.08 0.13; W 1.36 1.59 2.83"}, "moving_most_across_the_top": "Si, 2.4 Å from the guest", "at_the_end": {"neighbours": {"Si": {"count": 1, "shortest_Å": 2.41, "mean_Å": 2.41}, "W": {"count": 6, "shortest_Å": 2.49, "mean_Å": 2.74}}, "charge_e": -0.1, "volume_Å³": 15.5, "moment_μB": 0.0}, "jump_Å": 2.23, "neighbours_left_behind": 6, "other_atoms_that_moved_over_1_Å": ["Si 1.3"], "band": [[0.0, 0.0], [0.1, 0.09], [0.6, 0.63], [1.3, 0.78], [1.6, 1.01], [1.8, 0.82], [2.1, 0.7], [2.2, 0.36]], "other_bands'_tops_eV": ["1.17", "1.17", "1.18", "1.53 (unfinished)", "1.53 (unfinished)"], "moved_with_spin": false, "rise_in_the_cell's_pressure_from_start_to_top_GPa": 0.68}, "notes_on_the_results": {"doubts": ["The host settled by 1.1 eV around this guest, so its cell is no longer quite the one that other guests met."]}}, {"cell": 2, "doubts": ["Some of these results are doubtful; see the notes after them."], "solution_energy_eV": {"r²SCAN": 0.32, "PBEsol": -0.2, "RPBE": 0.33}, "barrier_eV": {"r²SCAN": 1.62, "PBEsol": 1.4, "RPBE": 1.62}, "top_over_the_element_eV": {"r²SCAN": 1.94, "PBEsol": 1.2, "RPBE": 1.95}, "end_over_start_eV": {"r²SCAN": 1.57, "PBEsol": 1.44, "RPBE": 1.59}, "log10_of_the_hop's_rate_per_s": {"100 °C": {"r²SCAN": -9.0, "PBEsol": -6.0, "RPBE": -9.0, "spread": 3.0}, "400 °C": {"r²SCAN": 1.0, "PBEsol": 2.7, "RPBE": 1.0, "spread": 1.7}}, "in_r²SCAN": {"start's_distance_from_the_void_Å": 0.5, "at_the_start": {"neighbours": {"Si": {"count": 2, "shortest_Å": 2.45, "mean_Å": 2.49}, "W": {"count": 6, "shortest_Å": 2.59, "mean_Å": 2.71}}, "charge_e": -0.43, "volume_Å³": 16.1, "moment_μB": 0.0, "atoms_near": "Si -1.12 0.89 1.98; Si 0.73 2.37 -0.48; W -0.67 -2.17 1.24; W 2.31 0.52 -1.06; N -0.40 -2.42 -0.86; W -1.87 1.92 -0.22; W -2.17 -1.46 -0.91; W 1.67 -2.03 -0.97; N 1.24 -0.59 -2.48; W -0.42 0.53 -2.76; N -3.02 0.27 -0.48; N 2.78 1.10 0.92; N 1.37 -2.69 0.98; Si 0.72 -0.32 3.30; W -3.20 -0.42 1.48"}, "host_atoms_displaced_over_1_Å_at_the_start": {}, "rise_in_the_cell's_pressure_on_insertion_GPa": 0.81, "estimated_change_at_a_relaxed_volume_eV": {"solution_energy": -0.01, "barrier": 0.0}, "at_the_top": {"neighbours": {"Si": {"count": 2, "shortest_Å": 2.39, "mean_Å": 2.55}, "W": {"count": 6, "shortest_Å": 2.44, "mean_Å": 2.82}}, "charge_e": -0.42, "volume_Å³": 16.8, "moment_μB": 0.0, "atoms_near": "Si 1.24 1.65 1.20; W 0.59 -1.27 -1.99; W -1.76 1.12 1.40; W 2.56 -0.27 0.15; Si -1.98 1.49 -1.08; W -2.03 -2.09 0.11; N -1.49 -1.88 -1.88; N -2.87 -0.54 1.00; N -0.30 -3.06 0.62; W 2.16 2.08 -1.17; W -0.18 3.24 -0.17; W 1.68 -2.78 0.39; N 2.46 -1.78 -1.26; Si -0.62 -0.25 3.29; W -0.38 1.92 -2.91; N 2.83 0.12 2.20"}, "moving_most_across_the_top": "the guest", "at_the_end": {"neighbours": {"Si": {"count": 2, "shortest_Å": 2.42, "mean_Å": 2.43}, "W": {"count": 6, "shortest_Å": 2.44, "mean_Å": 2.69}}, "charge_e": -0.44, "volume_Å³": 16.6, "moment_μB": 0.0}, "jump_Å": 2.35, "neighbours_left_behind": 4, "other_atoms_that_moved_over_1_Å": ["W 1.4"], "band": [[0.0, 0.0], [0.1, 0.14], [0.3, 0.24], [0.4, 0.08], [0.8, 0.93], [1.6, 1.63], [2.4, 1.5]], "band's_warnings": ["neb_end_point"], "other_bands'_tops_eV": ["1.63", "1.67", "2.06 (unfinished)", "2.73 (unfinished)", "3.23 (unfinished)"], "proposed_paths_that_gave_no_band": 1, "moved_with_spin": false, "rise_in_the_cell's_pressure_from_start_to_top_GPa": -0.1}, "notes_on_the_results": {"doubts": ["The end lies under 0.05 eV below the top, on the band or in the single points, so the guest may fall straight back."]}}, {"cell": 2, "solution_energy_eV": {"r²SCAN": -0.2, "PBEsol": -0.85, "RPBE": -0.37}, "barrier_eV": {"PBEsol": 2.75, "RPBE": 2.94}, "top_over_the_element_eV": {"PBEsol": 1.9, "RPBE": 2.58}, "end_over_start_eV": {"RPBE": 0.04}, "log10_of_the_hop's_rate_per_s": {"100 °C": {"r²SCAN": -25.7, "PBEsol": -24.3, "RPBE": -26.9, "spread": 2.6}, "400 °C": {"r²SCAN": -8.3, "PBEsol": -7.5, "RPBE": -8.9, "spread": 1.4}}, "in_r²SCAN": {"start's_distance_from_the_void_Å": 1.2, "at_the_start": {"neighbours": {"Si": {"count": 1, "shortest_Å": 2.37, "mean_Å": 2.37}, "W": {"count": 6, "shortest_Å": 2.45, "mean_Å": 2.82}}, "charge_e": -0.17, "volume_Å³": 16.5, "moment_μB": 0.0}, "host_atoms_displaced_over_1_Å_at_the_start": {"N": 2, "W": 1}, "rise_in_the_cell's_pressure_on_insertion_GPa": 2.21, "estimated_change_at_a_relaxed_volume_eV": {"solution_energy": -0.09, "barrier": 0.05}, "at_the_top": {"neighbours": {"N": {"count": 2, "shortest_Å": 2.06, "mean_Å": 2.18}, "Si": {"count": 1, "shortest_Å": 2.25, "mean_Å": 2.25}, "W": {"count": 4, "shortest_Å": 2.48, "mean_Å": 2.54}}, "charge_e": 0.03, "volume_Å³": 14.3, "moment_μB": 0.0, "atoms_near": "N -1.60 -1.29 -0.18; Si 0.72 2.13 0.19; N 0.29 -1.45 1.77; W -0.45 -1.61 -1.83; W -0.05 1.31 -2.11; W 1.25 0.31 2.18; W -1.67 -0.92 1.86; N 1.44 -2.37 -0.78; W -1.74 2.02 1.94; W 3.12 -1.06 -0.33; Si 1.36 -0.21 -3.29; W 2.75 1.43 -1.78; W -3.53 -0.35 -0.59"}, "moving_most_across_the_top": "the guest", "at_the_end": {"neighbours": {"Si": {"count": 1, "shortest_Å": 2.4, "mean_Å": 2.4}, "W": {"count": 6, "shortest_Å": 2.5, "mean_Å": 2.68}}, "charge_e": -0.43, "volume_Å³": 15.4, "moment_μB": 0.0}, "jump_Å": 2.3, "neighbours_left_behind": 4, "other_atoms_that_moved_over_1_Å": ["Si 2.5"], "band": [[0.0, 0.0], [0.1, 0.38], [0.2, 0.35], [0.4, 0.39], [1.0, 1.24], [1.1, 1.67], [1.4, 2.41], [1.7, 2.85], [2.0, 2.11], [2.3, 0.1], [2.3, -0.08]], "other_bands'_tops_eV": ["2.85", "3.07 (unfinished)", "3.22 (unfinished)", "4.48 (unfinished)"], "moved_with_spin": false, "rise_in_the_cell's_pressure_from_start_to_top_GPa": -0.81}}, {"cell": 3, "took_the_site_of_a_host_atom": "W", "doubts": ["Some of these results are doubtful; see the notes after them."], "solution_energy_eV": {"r²SCAN": 0.42, "PBEsol": -0.14, "RPBE": 0.28}, "barrier_eV": {"r²SCAN": 2.34, "PBEsol": 2.28, "RPBE": 2.21}, "top_over_the_element_eV": {"r²SCAN": 2.76, "PBEsol": 2.14, "RPBE": 2.48}, "end_over_start_eV": {"r²SCAN": 2.21, "PBEsol": 2.3, "RPBE": 2.19}, "log10_of_the_hop's_rate_per_s": {"100 °C": {"r²SCAN": -18.7, "PBEsol": -17.9, "RPBE": -16.9, "spread": 1.8}, "400 °C": {"r²SCAN": -4.4, "PBEsol": -3.9, "RPBE": -3.4, "spread": 1.0}}, "in_r²SCAN": {"start's_distance_from_the_void_Å": 3.1, "at_the_start": {"neighbours": {"Si": {"count": 1, "shortest_Å": 2.49, "mean_Å": 2.49}, "W": {"count": 5, "shortest_Å": 2.5, "mean_Å": 2.73}}, "charge_e": -0.18, "volume_Å³": 16.3, "moment_μB": 0.0, "atoms_near": "Si 1.34 -1.59 1.37; W -1.77 1.32 -1.18; N 2.24 -0.58 -1.03; W -2.11 -1.46 -0.69; W 1.16 -2.25 -1.14; W -2.38 0.25 1.57; W 0.50 0.43 2.79; Si -1.08 -1.86 1.90; Si 1.26 2.63 0.01; N -1.03 1.71 2.21; Si 0.46 1.93 -2.30; W 2.74 1.24 -1.40; N -3.07 -0.06 -1.86"}, "host_atoms_displaced_over_1_Å_at_the_start": {"N": 3, "Si": 1, "W": 1}, "rise_in_the_cell's_pressure_on_insertion_GPa": 2.25, "estimated_change_at_a_relaxed_volume_eV": {"solution_energy": -0.11, "barrier": -0.08}, "at_the_top": {"neighbours": {"N": {"count": 1, "shortest_Å": 2.35, "mean_Å": 2.35}, "Si": {"count": 2, "shortest_Å": 2.32, "mean_Å": 2.4}, "W": {"count": 3, "shortest_Å": 2.49, "mean_Å": 2.65}}, "charge_e": -0.1, "volume_Å³": 16.4, "moment_μB": 0.0, "atoms_near": "Si -0.29 2.16 -0.78; N 0.91 -1.36 -1.68; Si 0.14 -2.37 0.75; W -0.97 -0.55 2.23; W 1.46 0.56 -1.96; Si 1.92 1.49 1.33; N -2.28 0.93 1.54; W -0.65 2.31 1.71; N 1.90 0.20 2.50; Si -0.76 1.28 -3.05; W 1.81 -1.71 2.36; W -2.91 0.69 -1.81; W -0.01 -3.01 -1.86"}, "moving_most_across_the_top": "the guest", "at_the_end": {"neighbours": {"Si": {"count": 3, "shortest_Å": 2.35, "mean_Å": 2.44}, "W": {"count": 4, "shortest_Å": 2.52, "mean_Å": 2.72}}, "charge_e": -0.15, "volume_Å³": 16.1, "moment_μB": 0.0}, "jump_Å": 2.14, "neighbours_left_behind": 4, "other_atoms_that_moved_over_1_Å": [], "band": [[0.0, 0.0], [0.1, 0.13], [0.5, 0.78], [1.0, 1.89], [1.6, 2.47], [1.9, 2.35], [2.1, 2.3]], "moved_with_spin": false, "rise_in_the_cell's_pressure_from_start_to_top_GPa": 0.82}, "notes_on_the_results": {"doubts": ["The guest was still finding lower places when its search ended, so fewer ways out of the last were tried."]}}, {"cell": 3, "took_the_site_of_a_host_atom": "W", "doubts": ["Some of these results are doubtful; see the notes after them."], "solution_energy_eV": {"r²SCAN": 1.06, "PBEsol": 0.72, "RPBE": 0.89}, "barrier_eV": {"r²SCAN": 3.39, "PBEsol": 3.22, "RPBE": 3.28}, "top_over_the_element_eV": {"r²SCAN": 4.45, "PBEsol": 3.93, "RPBE": 4.16}, "end_over_start_eV": {"r²SCAN": 2.9, "PBEsol": 2.56, "RPBE": 2.79}, "log10_of_the_hop's_rate_per_s": {"100 °C": {"r²SCAN": -32.8, "PBEsol": -30.6, "RPBE": -31.3, "spread": 2.2}, "400 °C": {"r²SCAN": -12.2, "PBEsol": -10.9, "RPBE": -11.4, "spread": 1.3}}, "in_r²SCAN": {"start's_distance_from_the_void_Å": 2.7, "at_the_start": {"neighbours": {"W": {"count": 8, "shortest_Å": 2.53, "mean_Å": 2.76}}, "charge_e": -0.41, "volume_Å³": 16.8, "moment_μB": 0.0}, "host_atoms_displaced_over_1_Å_at_the_start": {"N": 1, "W": 2}, "rise_in_the_cell's_pressure_on_insertion_GPa": 3.57, "estimated_change_at_a_relaxed_volume_eV": {"solution_energy": -0.25, "barrier": -0.03}, "at_the_top": {"neighbours": {"Si": {"count": 1, "shortest_Å": 2.73, "mean_Å": 2.73}, "W": {"count": 9, "shortest_Å": 2.48, "mean_Å": 2.82}}, "charge_e": -0.45, "volume_Å³": 16.3, "moment_μB": 0.0, "atoms_near": "W 1.09 2.10 0.73; W -0.03 -0.10 -2.67; W -0.77 -2.45 -0.87; Si -2.61 -0.78 -0.02; W -0.99 2.04 -1.53; N 1.89 0.05 -1.98; W -1.91 1.71 1.10; W -1.38 -1.56 1.86; N 0.53 -1.10 2.62; W 1.69 -2.02 1.20; W 1.68 -1.95 -1.64; N -0.16 -2.97 1.03; W -0.03 0.75 3.16; W 2.29 1.88 -1.58"}, "moving_most_across_the_top": "W, 4.5 Å from the guest", "at_the_end": {"neighbours": {"W": {"count": 8, "shortest_Å": 2.45, "mean_Å": 2.75}}, "charge_e": -0.48, "volume_Å³": 16.1, "moment_μB": 0.0}, "jump_Å": 2.74, "neighbours_left_behind": 5, "other_atoms_that_moved_over_1_Å": ["Si 2.6", "W 2.2"], "band": [[0.0, 0.0], [0.1, 0.41], [0.1, 0.67], [0.2, 0.78], [1.0, 2.12], [1.9, 2.86], [2.4, 3.09], [2.6, 3.46], [2.7, 2.83], [2.7, 2.92], [2.7, 2.96]], "band's_warnings": ["neb_end_point"], "other_bands'_tops_eV": ["3.62 (unfinished)", "3.94 (unfinished)", "3.98 (unfinished)", "4.89 (unfinished)", "5.17 (unfinished)", "5.23 (unfinished)"], "moved_with_spin": false, "rise_in_the_cell's_pressure_from_start_to_top_GPa": 0.22}, "notes_on_the_results": {"doubts": ["The motion across the top is chiefly that of other atoms, so the barrier of the hopping atom's own step may differ."]}}], "run_times": ["a search for paths on the learned potential PET-MAD-S 1.6 (111 atoms): 5,667 s on 16 vCPUs (Intel Xeon).", "r²SCAN relaxations and elastic bands in our DFT code, for a guest in a void, 21 runs (111 atoms): 18 to 171 s each on one H100.", "searches for saddles and their ends with a learned potential, and not DFT, 11 runs (111 atoms): 23 to 119 s each on one shared H100.", "searches for lower electronic states, and single points in r²SCAN, PBEsol and RPBE, in our DFT code, 7 runs (110 to 111 atoms): 36 to 116 s each on one H100.", "a search for paths on the learned potential PET-MAD-S 1.6, 2 runs (111 atoms): 1,319 to 2,274 s each on 4 vCPUs (AMD EPYC, Intel Xeon).", "r²SCAN relaxation of an element's crystal in our DFT code (2 atoms): 7 s on 8 vCPUs (AMD EPYC).", "PBEsol relaxation of an element's crystal in our DFT code (2 atoms): 6 s on 8 vCPUs (AMD EPYC).", "RPBE relaxation of an element's crystal in our DFT code (2 atoms): 7 s on 8 vCPUs (AMD EPYC).", "searches for lower electronic states, and single points in r²SCAN, PBEsol and RPBE, in our DFT code, 3 runs (110 atoms): 29 to 40 s each on one H200."]}